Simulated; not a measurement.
{"formula": "Pd2Si", "space_group": "P-62m", "property": "dilute substitutional solute", "of": {"solute": "Ni"}, "method": {"name": "r²SCAN supercell, relaxed in a fixed cell and corrected for its strain", "program": "dft", "known_error": "In pure non-magnetic metals, plain r²SCAN missed 22 measured heats of solution by 0.13 eV on average and up to 0.5, 32 changes of volume by 0.6 Å³ and up to 3.8, with transition metals' the worst, and 18 bindings with a vacancy by 0.07 eV and up to 0.2, and all three heats at saturation were 0.3 to 0.7 eV too high; no compound was checked."}, "notes": ["Those differ slightly, which adds to the error of any difference between the runs, and can by itself fail a check.", "One atom of Ni took the place of one of Pd or Si in a supercell of 54 atoms that repeats every 9.5 Å, and the atoms were relaxed in the fixed cell. Each of four unlike sites was calculated.", "An element's sites are numbered in the order in which the structure lists them."], "structure": {"cell": {"a": 6.463, "c": 3.51}, "sites": [["Pd", "3f", 0.3937, 0, 0], ["Pd", "3g", 0.7355, 0, 0.5], ["Si", "1a", 0, 0, 0], ["Si", "2d", "1/3", "2/3", 0.5]], "relaxed_in": "r²SCAN", "starting_structure": "a measured one from the Crystallography Open Database"}, "values": {"replaces": "Pd", "site": ["Pd", "3g", 0.7355, 0, 0.5], "heat_of_solution_from_its_element_eV": -0.71, "chemical_potential_of_the_replaced_atom_for_that_heat_from_its_element_eV": -1.02, "heat_of_solution_at_saturation_eV": null, "change_of_volume_Å3_per_solute_atom": -4.4}, "ground_state": {"method": "r²SCAN", "program": "dft", "energy_above_hull_meV_per_atom": 0, "magnetic_order": "none"}, "notes_on_the_results": {"notes": ["With the Ni on Si2, a check fails. Of the 18 atoms over 5.1 Å away, it moves 1 by more than the 0.5 Å that is allowed. The largest such move is Si's 0.70 Å, so the supercell may be too small for it, or the crystal unstable. So any figure below for the heat at saturation is only as calculated, and doesn't count as a value.", "Its heat of solution on Pd2 is −0.71 eV, counted from ferromagnetic fcc Ni (space group Fm-3m), so dissolving it gives off heat. That is for the growth of the host that favours the solute most, with a chemical potential, counted from the element at 0 K, of −1.02 eV for Pd, in equilibrium with elemental Si. The heat would be −0.32 eV on Pd1, 0.45 eV on Si2 and 1.72 eV on Si1, in the growth that favours each. So those differences needn't be site preferences. The Ni prefers the site of Pd2 to that of Si2 by 2.44 eV where the host is grown poorest in Pd, and the site of Pd2 to that of Si2 by 0.52 eV where it is poorest in Si. At saturation the heat on Pd2 is 0.21 eV, with chemical potentials, counted from the elements at 0 K, of −0.28 eV for Ni and −0.38 eV for Pd, in equilibrium with solid NiPdSi (structure by analogy). That heat depends on how stable solid NiPdSi really is, for which only a predicted structure was used. The higher the heat at saturation, the less dissolves.", "With the Ni on Pd2, relaxing moves the nearest atoms: 4 Si by 0.09 Å inwards; 6 Pd by 0.08 Å inwards on average. The Ni ends 0.04 Å off the site, and as nearest neighbours has 4 Si at 2.34 Å and 6 Pd at 2.76 to 2.79 Å. By the cell's stress and the host's bulk modulus, each atom of Ni would shrink the crystal by 4.4 Å³, or 31% of a mean atom's volume. For the fixed cell's strain, 0.01 eV has been taken off its energy there. The Ni has next to no moment.", "On Pd1 the Ni would change the volume by −3.4 Å³, has next to no moment, and has 5 Si at 2.45 to 2.56 Å and 6 Pd at 2.74 to 2.80 Å. On Si1 it would change the volume by +1.9 Å³, has a moment of 1.29 μB, and has 9 Pd at 2.50 to 2.60 Å.", "No site between the atoms was calculated. Each cell was relaxed again after the Ni had been pushed 0.3 Å off its place, so that no symmetry could hold it. That gained no more than 0.02 eV. A lower form may still have been missed. Zero-point motion and the entropy of vibrations are left out."]}, "run_times": {"this_property": ["Choice of a supercell: 2 s on 16 vCPUs (AMD EPYC).", "r²SCAN single point, 3 runs (9 atoms, 1,458 k-points): 24 to 33 s each on 4 vCPUs, summing to 87 s.", "r²SCAN single point, 7 runs (54 atoms): from 90 s (3×3×3 k-mesh, spin-polarised) to 7.2 min (243 k-points, spin-polarised) on 16 vCPUs (AMD EPYC), summing to 24 min.", "r²SCAN relaxation in a fixed cell, 19 runs (54 atoms, 3×3×3 k-mesh): from 31 s (5 steps) to 14 min (spin-polarised, 7 steps) on 16 vCPUs (AMD EPYC), summing to 52 min.", "r²SCAN single point (54 atoms, 3×3×3 k-mesh, spin-polarised): 4.6 min on 16 vCPUs (AMD EPYC).", "Together these used 21 vCPU-hours.", "Its runs, timed or not, include those on the perfect crystal, but not any shared ones behind its elements' energies and its competing phases."]}}